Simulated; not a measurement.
{"formula": "LaCoHf2N4", "space_group": "Cmcm", "property": "magnetocrystalline anisotropy and orbital moments", "method": {"name": "r²SCAN with spin–orbit coupling, in the projected form, by second variation, summed by tetrahedra", "program": "dft", "known_error": "On 20 ferromagnetic metals in our tests, given their measured structures and orders, it had the measured easy direction for 16 and the anisotropy constant within a factor of two for 10, but another order can reverse its sign. r²SCAN has no unique form for spins that can tilt. On 60 random magnets with small cells, in the DFT code but with smearing, older PAW data and coarser k-meshes, the spin–orbit part in its multicollinear form, which we trust less, differed from the projected form's by a median of 21%, and had the other sign for 6. In the projected form, second variation came within 10% of self-consistent runs for 56 of the 58 of those that had both."}, "notes": ["The anisotropy field is 2K/M, the magnetic hardness is √(K/μ₀M²), and the bound on the energy product is for a coercivity as large as that field.", "With so heavy an element, second variation can be a third off a self-consistent result.", "The anisotropy is for 0 K, and includes the dipolar energy. We haven't tested the orbital moments against measurements.", "An element's sites are numbered as they come in the structure.", "The remaining notes are on the crystal's structure and ground state.", "r²SCAN can give a metal moments that are too large, or that the real one lacks, and can choose the wrong order.", "r²SCAN puts the magnetic metals Cr, Fe and Co too low in energy beside many of their compounds, so this crystal's energy above the hull may be too high."], "caution": "The crystal's structure or ground state is in some doubt; see the notes after the results.", "values": {"anisotropy_constant_MJ_per_m3": 0.58, "anisotropy_energy_meV_per_magnetic_atom": 0.36, "easy_axis": "a", "hard_axis": "c", "direction_is_clear_of_the_k_point_error": true, "anisotropy_field_T": 6.1, "magnetic_hardness_parameter": 3.6, "bound_on_the_energy_product_kJ_per_m3": 11, "spin_magnetisation_T": 0.24, "orbital_moments_μB": {"spins along a": {"Co": 0.095, "Hf": -0.008}, "spins along b": {"Co": 0.095, "Hf": -0.009}}}, "structure": {"cell": {"a": 3.283, "b": 11.008, "c": 11.142}, "sites": [["La", "4c", 0, 0.1025, 0.25], ["Co", "4c", 0, 0.8395, 0.25], ["Hf", "8f", 0, 0.3658, 0.0535], ["N", "4a", 0, 0, 0], ["N", "4c", 0, 0.4361, 0.25], ["N", "8f", 0, 0.2631, 0.6079]], "relaxed_in": "r²SCAN", "starting_structure": "a calculated one from the Alexandria database"}, "ground_state": {"method": "r²SCAN", "program": "dft", "energy_above_hull_meV_per_atom": 41, "magnetic_order": "ferromagnetic", "kind_of_order_is_decided_in_this_method": false}, "notes_on_the_results": {"notes": ["Spin–orbit coupling is added to the collinear state by second variation. In r²SCAN the spin moments within atomic spheres are Co 1.70, N2 0.13, N3 0.06 μB.", "The easiest direction is a. Spins along b cost 0.362 meV per magnetic atom more, and along c, the hardest, 0.593. The barrier between the first two is K = 0.58 MJ/m³, to within about 0.02 from the k-points and how they are summed.", "In meV per magnetic atom, the energy along b less that along a is made of +0.327 from spin–orbit coupling in second variation with smearing, +0.021 from removing the smearing and +0.014 from the dipolar fields between the atoms (without a sample's shape). Half the change in each element's spin–orbit energy is La +0.068, Co +0.155, Hf +0.109, N −0.003. That splits what two elements cause together equally between them, and would add up to the first part if second order were exact.", "Orbital moments are means over a site's atoms, projected on orthogonalised (Löwdin) atomic orbitals, in second variation, and positive where parallel to the atom's spin.", "The dipolar part is summed over the spin density of the run without spin–orbit coupling. It leaves out each atom's field on itself, taking an atom to be all the points that lie nearest to it.", "In its projected form, r²SCAN sees the spin density only along the direction that is being tested, so a tilt of the spins away from that direction has no exchange field.", "The finest k-mesh has 1,536 points. The directions' energies are summed on it by tetrahedra, which have no smearing but converge more slowly with the k-mesh. The density, the spin and orbital moments and the elements' shares have a Gaussian smearing of 0.1 eV. The PAW data and the cutoff, of 561 eV, are the defaults of the DFT code.", "The remaining notes are on the crystal's structure and ground state.", "The magnetic order is undecided, since the lowest states are too close to rank with confidence."]}, "run_times": {"this_property": ["r²SCAN single point (16 atoms, 192 k-points, spin-polarised): 85 s on 8 vCPUs (Intel Xeon).", "NumPy and SciPy, dipolar sum over the spin density: 15 s on 8 vCPUs (Intel Xeon).", "r²SCAN single point with force-theorem magnetic anisotropy, continued from the converged state, 2 runs (16 atoms, 192 k-points, spin-polarised): 3.8 min and 11 min (1,536-point k-mesh for the non-self-consistent bands) on 8 vCPUs (Intel Xeon).", "Together these used 2.2 vCPU-hours."]}}